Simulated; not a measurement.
{"material": "amorphous Al₆₀La₃₄Ta₆ oxide", "family": "amorphous high-κ oxides", "design": {"base": "Al", "second": "Ta", "second_percent": 6, "third": "La", "third_percent": 34, "fourth": null, "fourth_percent": 0, "nitrogen": 0}, "nominal_atomic_percent": {"Al": 23.44, "La": 13.28, "O": 60.94, "Ta": 2.34}, "method": "One cell of this glass, which learned potentials quenched from the melt and DFT then relaxed. One cell's values scatter about the glass's. Springs kept the hot anions from pairing. So fast a quench leaves more disorder than a real glass has, and the composition may really crystallise or unmix. VASP then calculated the cells in r²SCAN+rVV10 at one k-point, without spin. A cell counts as relaxed if no force is over 0.15 eV/Å. A learned potential proposes how the ions follow a strain or a field, and directions in which it slides are pinned. That can leave one cell's modulus a fifth too high. The moduli are Voigt's averages, an upper bound. Neighbours are counted within 1.32 times the cation's usual distance to its three nearest anions, and their means are over the cations. The mean bond length averages each kind of bond's median. The formation energy is from the elements' crystals and molecules, whose runs had their own cutoff and k-meshes, with no correction. The electrons' responses are plain r²SCAN's. The spectrum is of independent electrons on a finer mesh, with the empty bands raised by HSE06's shift. Tauc's line is fitted where α is 30,000 to 200,000 per cm, and no gap is given where it ends well below the cells' lowest transitions. The index is at 633 nm, from ε∞ in a finite field, with that spectrum's dispersion.", "check_against_measurements": {"summary": "Against measurements on dense films and bulk glasses of oxides and oxynitrides, this method's mean error, and its root-mean-square error in a change, were: density 1% low and 5% (45 cases); Young's modulus 18% low and 21% (29 cases); index 1% high and 3% (34 cases); dielectric constant κ 3% low and 37% (76 cases); Tauc gap 13% low and 23% (31 cases, and 1 with no value). Over amorphous materials of all sorts, they were 1% high and 2% for 50 bond lengths, and 1% high and 13% for 53 coordination numbers. No formation energy or thermal conductivity was compared.", "properties": {"density": {"bar": "met", "least_change_taken_as_resolved": "12%"}, "Young's modulus": {"bar": "missed, with an error in a change of 21% (23% among films), against a bar of 11% and 64% for predicting no change", "least_change_taken_as_resolved": "26%"}, "refractive index": {"bar": "missed, with an error in a change of 4.1% among films, against a bar of 3.5% and 19% for predicting no change", "least_change_taken_as_resolved": "7%"}, "dielectric constant κ": {"bar": "missed, with an error in a change of 37% (45% among films), against a bar of 15% and 90% for predicting no change", "least_change_taken_as_resolved": "57%"}, "Tauc gap": {"bar": "missed, with an error in a change of 23%, against a bar of 9% and 39% for predicting no change", "least_change_taken_as_resolved": "26%"}, "mean bond length": {"bar": "missed, with an error in a change of 2.7% among films, against a bar of 2% and 22% for predicting no change", "least_change_taken_as_resolved": "4%"}, "mean coordination number": {"bar": "missed, with an error in a change of 13% (15% among films), against a bar of 10% and 69% for predicting no change", "least_change_taken_as_resolved": "17%"}}}, "known_limit": "In the comparison with measurements, five of nine films with much La or Zr had a calculated κ of 1.6 to 1.8 times the measured one, though two of LaLuO₃ had a third too little. So a rise in κ that comes from adding either may not be real.", "atoms_in_the_cell": {"Al": 23, "La": 13, "O": 59, "Ta": 2}, "density_g_per_cm3": 4.793, "youngs_modulus_gpa": 94.149, "mean_coordination": 5.289, "mean_bond_length_angstrom": 2.118, "formation_energy_ev_per_atom": -3.428, "static_dielectric_constant": 13.648, "refractive_index": 1.848, "tauc_gap_ev": 5.635, "bulk_modulus_gpa": 96.696, "shear_modulus_gpa": 35.19, "electronic_dielectric_constant": 3.336, "hse06_gap_between_levels_at_gamma_ev": 4.961, "failures": [], "structure_from_the_learned_potential": {"cubic_cell_side_angstrom": 10.899, "positions_angstrom": {"Al": [[1.197, 2.875, 0.624], [2.936, 1.833, 4.815], [4.449, 10.204, 9.363], [10.684, 9.347, 8.374], [9.252, 8.491, 1.204], [7.481, 0.408, 1.647], [2.311, 5.778, 3.455], [0.374, 6.494, 7.148], [5.194, 8.42, 7.017], [5.289, 0.358, 6.407], [8.384, 2.633, 10.235], [6.25, 9.054, 0.668], [0.23, 3.67, 3.849], [5.976, 2.883, 8.025], [10.577, 4.416, 9.125], [6.35, 5.562, 6.412], [3.238, 1.673, 7.537], [10.151, 0.261, 10.761], [4.895, 4.221, 3.852], [6.57, 3.51, 1.319], [1.83, 0.278, 9.811], [9.717, 7.261, 9.835], [9.138, 5.206, 5.356]], "La": [[7.737, 10.822, 8.43], [10.127, 5.368, 1.395], [3.969, 1.112, 1.856], [2.988, 4.784, 6.812], [3.373, 5.253, 0.443], [10.81, 0.695, 2.895], [6.799, 5.983, 9.744], [10.678, 2.008, 7.031], [2.035, 9.182, 5.382], [9.232, 8.763, 4.959], [1.518, 8.379, 1.901], [7.872, 2.043, 4.911], [7.041, 6.499, 2.673]], "O": [[2.68, 7.677, 10.812], [0.38, 7.326, 8.75], [0.219, 9.517, 3.881], [0.805, 1.147, 0.172], [8.862, 0.568, 6.419], [1.421, 9.557, 9.173], [6.456, 4.112, 2.992], [7.001, 2.16, 9.281], [6.319, 1.79, 1.436], [4.443, 8.64, 5.434], [1.82, 1.376, 8.496], [3.546, 0.58, 5.974], [0.717, 4.272, 10.553], [9.754, 4.796, 3.724], [2.22, 2.605, 6.246], [9.196, 7.634, 2.772], [4.999, 4.918, 5.47], [6.233, 9.816, 6.969], [2.912, 2.939, 0.818], [8.305, 7.127, 0.267], [6.719, 8.372, 3.873], [1.492, 5.918, 1.895], [4.568, 0.552, 8.173], [5.782, 10.234, 1.974], [2.034, 7.126, 6.912], [3.219, 5.957, 8.986], [10.047, 6.617, 5.95], [8.722, 1.158, 0.311], [3.924, 8.763, 8.317], [7.544, 5.927, 5.18], [1.636, 4.529, 4.466], [8.421, 0.565, 3.129], [0.003, 9.263, 6.651], [9.039, 3.673, 6.184], [3.352, 10.796, 10.606], [5.598, 4.558, 0.289], [3.952, 5.371, 2.916], [0.578, 4.778, 7.65], [3.494, 9.595, 3.039], [9.331, 5.613, 9.383], [2.141, 1.041, 3.498], [0.302, 3.147, 2.123], [5.976, 9.705, 9.972], [6.297, 1.787, 6.668], [7.901, 9.638, 0.963], [4.229, 2.627, 3.944], [2.068, 7.401, 3.986], [10.446, 9.914, 1.059], [5.947, 6.949, 7.433], [6.61, 4.506, 7.808], [9.106, 8.639, 8.916], [10.671, 7.511, 0.429], [10.594, 2.2, 4.633], [8.143, 3.901, 0.556], [9.74, 2.879, 9.148], [10.162, 0.073, 9.023], [5.748, 0.179, 4.609], [4.208, 3.117, 7.987], [5.718, 7.432, 0.942]], "Ta": [[5.222, 9.496, 3.823], [2.404, 7.661, 8.985]]}}, "structure_relaxed_by_dft": {"cubic_cell_side_angstrom": 10.894, "positions_angstrom": {"Al": [[1.201, 2.879, 0.624], [2.935, 1.826, 4.802], [4.44, 10.195, 9.359], [10.686, 9.349, 8.375], [9.253, 8.491, 1.193], [7.478, 0.399, 1.657], [2.312, 5.786, 3.459], [0.37, 6.492, 7.136], [5.181, 8.41, 7.019], [5.294, 0.349, 6.395], [8.38, 2.627, 10.238], [6.248, 9.05, 0.667], [0.228, 3.673, 3.854], [5.969, 2.869, 8.03], [10.561, 4.407, 9.115], [6.342, 5.552, 6.417], [3.233, 1.659, 7.528], [10.143, 0.265, 10.758], [4.893, 4.218, 3.86], [6.582, 3.518, 1.335], [1.825, 0.279, 9.815], [9.697, 7.259, 9.817], [9.127, 5.213, 5.346]], "La": [[7.727, 10.803, 8.434], [10.132, 5.377, 1.393], [3.976, 1.113, 1.854], [2.975, 4.766, 6.826], [3.377, 5.263, 0.453], [10.801, 0.717, 2.871], [6.794, 5.956, 9.727], [10.663, 1.987, 7.024], [2.039, 9.192, 5.376], [9.241, 8.792, 4.935], [1.527, 8.389, 1.9], [7.86, 2.037, 4.898], [7.033, 6.499, 2.666]], "O": [[2.689, 7.68, 10.809], [0.369, 7.329, 8.737], [0.233, 9.546, 3.869], [0.802, 1.157, 0.177], [8.844, 0.547, 6.409], [1.414, 9.549, 9.188], [6.465, 4.117, 3.012], [6.986, 2.15, 9.296], [6.334, 1.799, 1.464], [4.447, 8.636, 5.428], [1.813, 1.349, 8.478], [3.545, 0.571, 5.964], [0.704, 4.266, 10.546], [9.749, 4.8, 3.717], [2.21, 2.587, 6.236], [9.208, 7.623, 2.758], [4.986, 4.903, 5.486], [6.233, 9.798, 6.961], [2.917, 2.945, 0.819], [8.29, 7.128, 0.256], [6.747, 8.382, 3.876], [1.502, 5.927, 1.895], [4.568, 0.54, 8.162], [5.806, 10.244, 1.969], [2.033, 7.126, 6.915], [3.222, 5.945, 8.986], [10.031, 6.625, 5.947], [8.722, 1.161, 0.334], [3.91, 8.763, 8.31], [7.529, 5.921, 5.182], [1.634, 4.536, 4.47], [8.425, 0.527, 3.146], [0.02, 9.297, 6.651], [9.037, 3.674, 6.168], [3.349, 10.793, 10.609], [5.613, 4.578, 0.314], [3.956, 5.375, 2.929], [0.572, 4.778, 7.646], [3.508, 9.591, 3.007], [9.318, 5.609, 9.365], [2.145, 1.026, 3.484], [0.309, 3.158, 2.125], [5.967, 9.677, 9.96], [6.288, 1.79, 6.659], [7.905, 9.636, 0.942], [4.227, 2.623, 3.935], [2.069, 7.41, 3.984], [10.45, 9.912, 1.058], [5.922, 6.93, 7.441], [6.613, 4.491, 7.811], [9.099, 8.648, 8.901], [10.662, 7.517, 0.408], [10.591, 2.191, 4.629], [8.15, 3.9, 0.559], [9.729, 2.867, 9.141], [10.156, 0.078, 9.023], [5.748, 0.183, 4.605], [4.202, 3.1, 7.988], [5.697, 7.44, 0.987]], "Ta": [[5.23, 9.487, 3.819], [2.396, 7.653, 8.978]]}}, "run_times": ["melt and quench on the learned potential PET-MAD-S 1.6 (with VASP's single points, to correct its pressure), 6 runs (97 to 103 atoms): 4,574 to 7,200 s each on 4 vCPUs (AMD EPYC).", "r²SCAN+rVV10 relaxation in VASP, 6 runs (97 to 103 atoms): 240 to 1,425 s each on 16 vCPUs (AMD EPYC, Intel Xeon).", "r²SCAN response to a field in VASP, 4 runs (97 to 98 atoms): 1,401 to 4,226 s each on 16 vCPUs (AMD EPYC, Intel Xeon).", "r²SCAN+rVV10 force constants in VASP, 4 runs (97 to 98 atoms): 694 to 1,811 s each on 16 vCPUs (AMD EPYC).", "r²SCAN+rVV10 elastic constants in VASP, 6 runs (97 to 103 atoms): 950 to 2,635 s each on 16 vCPUs (AMD EPYC, Intel Xeon).", "HSE06 levels in VASP, 4 runs (97 to 98 atoms): 152 to 279 s each on 16 vCPUs (AMD EPYC, Intel Xeon).", "r²SCAN optical spectrum in VASP, 4 runs (97 to 98 atoms): 542 to 1,308 s each on 16 vCPUs (AMD EPYC, Intel Xeon)."]}